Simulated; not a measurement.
{"formula": "PbBi6Te10", "space_group": "R-3m", "property": "lattice thermal conductivity", "of": {"temperature_K": 300}, "method": {"name": "the phonons' Boltzmann equation with three-phonon, four-phonon and isotope scattering, and wave-like tunnelling between branches, on forces from r²SCAN+rVV10", "program": "The DFT code, phono3py 4.13 and FourPhonon 1.3, with our own scripts for the force constants", "known_error": "In our test of r²SCAN+rVV10 near 300 K on 14 crystals of layers or chains, and none of molecules, it was typically a factor of 1.4 from the measured value, and mostly too high."}, "notes": ["The crystal is taken as perfectly ordered, and any mixing of its elements on one kind of site, as in a solid solution, would usually lower the conductivity, and greatly if their masses differ widely.", "The conductivity is a mean over directions, for the perfect lattice as it is at 0 K, whether or not that survives to this temperature.", "The force constants were fitted to the forces in 82 randomly displaced supercells, with Born charges found by perturbation theory with r²SCAN.", "The strongest bonds set the cubic forces' share, which says little of a loosely held atom.", "The carriers' medians are weighted by the heat that each mode carries, and that of the free path needn't be the product of the other two. These medians follow whichever modes still carry the heat, so more scattering can raise them.", "Branches are counted from the lowest at each wavevector.", "The phonons' mesh has 441 wavevectors, and a listed mode's share of the heat is that of all its equivalent wavevectors together. The modes nearest Γ also stand for the longer waves that the mesh misses, so their shares, and those of the lowest frequencies, depend on the mesh.", "Tunnelling between branches is in the conductivity, and is left out of the shares of the heat and of the medians.", "An element's sites are numbered in the order in which the structure lists them.", "Wavevectors q are in the reciprocal axes of the conventional cell.", "The vibrations are calculated without spin–orbit coupling, which can shift them with such heavy atoms.", "The remaining notes are on the crystal's structure and ground state.", "The ground state's band edges weren't searched for again with spin–orbit coupling, so its gap with that may be too wide. The ground state's two gaps alone don't show whether spin–orbit coupling has inverted the bands.", "Without spin–orbit coupling, the gap in r²SCAN+rVV10 of a compound of Pb, Bi or Po can be far wider than the real one, as it is in PbTe and Bi₂Te₃.", "With spin–orbit coupling a gap in r²SCAN+rVV10 is usually too narrow, unless the bands are inverted, so it needn't be nearer the real one than the gap without."], "caution": "Some of these results are doubtful; see the notes after them.", "structure": {"cell": {"a": 4.415, "c": 105.404}, "sites": [["Pb", "3a", 0, 0, 0], ["Bi", "6c", 0, 0, 0.2353], ["Bi", "6c", 0, 0, 0.2954], ["Bi", "6c", 0, 0, 0.47], ["Te", "6c", 0, 0, 0.054], ["Te", "6c", 0, 0, 0.1173], ["Te", "6c", 0, 0, 0.1806], ["Te", "6c", 0, 0, 0.3519], ["Te", "6c", 0, 0, 0.4153]], "relaxed_in": "r²SCAN+rVV10", "starting_structure": "a calculated one from the Materials Project"}, "values": {"conductivity_W_per_m_K": 1.2, "conductivity_by_axis_W_per_m_K": null, "isotopically_pure_conductivity_W_per_m_K": 1.2, "conductivity_in_100_nm_grains_W_per_m_K": 0.97, "frequency_below_which_heat_is_carried_in_100_nm_grains_cm-1": {"50%": 32, "90%": 89}, "percent_of_heat_by_the_lowest_three_branches_in_100_nm_grains": 31, "lattice_thermal_diffusivity_mm2_per_s": 1.0, "isochoric_heat_capacity_MJ_per_m3_K": 1.17, "heat_carriers": {"median_free_path_nm": 20, "median_speed_km_per_s": 1.1, "median_lifetime_ps": 15, "percent_of_heat_capacity_that_carries_half_the_heat": 2.1}, "frequency_below_which_heat_is_carried_cm-1": {"50%": 30, "90%": 84}, "percent_of_heat_by_frequency_cm-1": {"0 to 20": 33, "20 to 40": 40, "40 to 60": 13, "60 to 80": 3, "80 to 100": 4, "100 to 120": 3, "over 120": 3}, "percent_of_heat_by_branch": {"1": 12, "2": 10, "3": 14, "4": 8, "5": 8, "6": 8, "7 to 51": 41}, "modes_that_carry_the_most_heat": [{"branch": 3, "at": "q = (0, 0, 1/3)", "equivalent_wavevectors": 2, "frequency_cm-1": 2, "speed_km_per_s": 2.1, "lifetime_ps": 2200, "percent_of_heat": 3.5}, {"branch": 4, "at": "q = (0, 1/7, 1/3)", "equivalent_wavevectors": 6, "frequency_cm-1": 19, "speed_km_per_s": 1.6, "lifetime_ps": 22, "percent_of_heat": 1.5}, {"branch": 1, "at": "q = (0, 1/7, 4/3)", "equivalent_wavevectors": 6, "frequency_cm-1": 17, "speed_km_per_s": 1.5, "lifetime_ps": 29, "percent_of_heat": 1.4}, {"branch": 3, "at": "q = (0, 1/7, 2/3)", "equivalent_wavevectors": 6, "frequency_cm-1": 18, "speed_km_per_s": 1.4, "lifetime_ps": 28, "percent_of_heat": 1.4}, {"branch": 1, "at": "q = (0, 1/7, 1)", "equivalent_wavevectors": 6, "frequency_cm-1": 17, "speed_km_per_s": 1.5, "lifetime_ps": 25, "percent_of_heat": 1.3}, {"branch": 4, "at": "q = (1/7, 0, 0)", "equivalent_wavevectors": 6, "frequency_cm-1": 20, "speed_km_per_s": 1.6, "lifetime_ps": 19, "percent_of_heat": 1.2}, {"branch": 10, "at": "q = (1/7, 0, 1)", "equivalent_wavevectors": 6, "frequency_cm-1": 32, "speed_km_per_s": 1.8, "lifetime_ps": 16, "percent_of_heat": 1.2}, {"branch": 3, "at": "q = (0, 0, 2/3)", "equivalent_wavevectors": 2, "frequency_cm-1": 5, "speed_km_per_s": 2.1, "lifetime_ps": 710, "percent_of_heat": 1.1}], "heat_capacity_weighted_anharmonic_linewidth_percent_of_frequency": 2.4, "cubic_forces_at_classical_thermal_displacements_percent_of_harmonic": 22, "four_phonon_percent_of_heat_carrying_phonons_scattering": 9, "tunnelling_percent_of_conductivity": 19}, "ground_state": {"method": "r²SCAN+rVV10", "program": "dft", "energy_above_hull_meV_per_atom": 0, "magnetic_order": "none"}, "notes_on_the_results": {"notes": ["The values by direction aren't settled, since the mesh of phonons is too coarse for them.", "The conductivity would be 10% higher without four-phonon scattering, and 1% lower in the relaxation-time approximation.", "Our own correction for the longest sound waves, which phono3py's mesh samples poorly, has taken 32% off the conductivity.", "The grains' walls are taken to scatter every phonon. The conductivity in grains includes 0.17 W/(m K) of tunnelling, which was calculated again with the walls' scattering added to the modes' widths.", "Tunnelling isn't calculated again for the mean values without four-phonon scattering and with one isotope of each element, but is held at 0.23 W/(m K).", "By the fitted force constants, the lowest optical mode at Γ is 12 cm⁻¹, moving the atoms mostly perpendicular to c, with 48% of its kinetic energy on Bi (24% on Bi2 and 14% on Bi3), 39% on Te (11% on Te4 and 11% on Te1) and 13% on Pb; and the lowest mode of the waves that double the cell, at q = (0, 0, 3/2), is 7 cm⁻¹, moving the atoms mostly perpendicular to c, with 43% of its kinetic energy on Te (17% on Te4 and 16% on Te1), 42% on Bi (30% on Bi2) and 15% on Pb. Under 40 cm⁻¹ the fit can be off by tens of cm⁻¹, and can hide a weak instability. A mode can be low because its atoms are heavy, so these shares needn't show which atom is held most loosely.", "A separate calculation of its harmonic spectrum, by frozen waves, found no imaginary mode at its own wavevectors."]}, "run_times": {"this_property": ["Drawing of randomly displaced supercells: 2 s on 4 vCPUs (AMD EPYC).", "r²SCAN+rVV10 single point, 86 runs: from 16 s (51 atoms, 8 k-points) to 2.6 min (85 atoms, 12 k-points) on 16 vCPUs, summing to 63 min.", "r²SCAN DFPT permittivity and Born charges with their ground state (17 atoms, 100 k-points, further k-points of its own for the field's response): 5.1 min on 16 vCPUs (Intel Xeon).", "phono3py and FourPhonon, phonon Boltzmann transport with three-phonon scattering and randomly sampled four-phonon processes, after a fit of force constants to given forces (17 atoms, 441 three-phonon q-points): 5.4 min on 16 vCPUs (AMD EPYC).", "Together these used 20 vCPU-hours."]}}